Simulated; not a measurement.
{"film": "amorphous MgSiO₃", "guest": "Na", "charge": "+1", "method": "Plane-wave PAW DFT in our DFT code, at Γ, in fixed periodic cells with one added atom of the guest. Many starts were proposed by a learned potential, and r²SCAN found every structure here, with a cutoff of 330 eV, coarse grids and a held total spin. Energies are single points at those structures, with a free spin and the program's search for lower electronic states, in r²SCAN, r²SCAN+rVV10 and PBEsol at 570 eV, and in HSE06 and DD-PBE0 at 510 eV. (The cutoffs are smooth, and the program's warnings quote their upper ends, 10% higher.) Another method may prefer another site, spin or path than r²SCAN's. DD-PBE0 is PBE0 with 1/ε∞ of exact exchange, here 0.4. A full shell with a wide gap was tested for a magnetic state only in r²SCAN. There is no spin–orbit coupling, and no thermal or zero-point term. A cell's highest filled and lowest empty Kohn–Sham levels are given where they lie at the guest, shifted for its images, which can put them outside the gap.", "cells": "The film is modelled by 5 periodic cells, with no surface, which were chosen from 8 for a low energy and a wide gap. They were quenched from the melt, with springs to keep hot anions from pairing: 5 by the learned potential NEP89, under 1 GPa, at a median of about 9 K/ps. The learned potential PET-MAD-S 1.6 then annealed each briefly and kept whichever of 210 or more local disturbances lowered it, and r²SCAN+rVV10 relaxed it to zero stress. This record uses 2 of them.", "check_against_measurements": "This film and charge haven't been checked. In the method's main check, which it missed, singly charged ions' barriers in SiO₂ and As₂Se₃ were about a quarter too low. Six looser comparisons were from 56% too low to 31% too high, and four disputed or doubtful measurements were missed by factors of 2 to 9.", "known_errors": "Cells' barriers scatter by a median 21% of their mean. A missed chain leaves a barrier too high, and a missed site too low. Searched twice as hard from another seed, 11 barriers under 2.8 eV moved by a mean of 7% (37% at worst). Higher ones are usually too high: 11 moved by a mean of 12% (39% at worst), mostly downwards. The RPA, at r²SCAN's structures, differed from 113 full shells' barriers by a mean of 4%, and VASP's r²SCAN from 14 barriers by 1%. In cells four times as large, 9 barriers at charge +1 moved by a mean of 1.4%, and 3 other saddles weren't found again. Real films have rarer and deeper traps, and other defects, than a few small cells do.", "film_alone": {"atoms_in_a_cell": {"Mg": 22, "O": 66, "Si": 22}, "density_g_per_cm3": 2.81, "r²SCAN_permittivity_at_Γ_as_a_median_of_three_cells": {"static": 7.14, "optical": 2.53}, "gap_at_Γ_eV": {"r²SCAN": 4.49, "r²SCAN+rVV10": 4.39, "PBEsol": 3.8, "HSE06": 5.57, "DD-PBE0": 7.84}}, "definitions": "A cell's barrier is the highest top on the lowest chain of hops found that takes the guest from its lowest site to a site at least 10 Å away, and counts from the lowest site. The search, in r²SCAN, pulled the guest from the low sites in many directions, ran elastic bands between some of them, converged the saddles that mattered, and relaxed to both sides of each. The other methods were run only at the first site and r²SCAN's one or two highest tops, so they can miss their own highest. It's that atom's own barrier, with no field and no other defect. The charge is the whole cell's, and the barrier has no correction for its images. The film's strain energy is that of its atoms as they stand, with the guest taken away, over the untouched film. Its lasting change compares the last site with the first, each emptied and relaxed. Two of the film's atoms count as bonded up to 0.33 Å over their covalent radii's sum, unless both are Si, Ge, B or P and they share two or more N, O or C neighbours. A bond is listed as broken or made only if their distance also changes by over 0.5 Å, and a metal's contacts with metals, Si or Ge aren't listed.", "this_charge's_mean_energy_over_the_stablest_at_mid-gap_eV": {"r²SCAN": 0.0, "HSE06": 0.0}, "mean_barrier_eV": {"r²SCAN": 2.25, "r²SCAN+rVV10": 2.25, "PBEsol": 2.17, "HSE06": 2.21, "DD-PBE0": 2.15}, "methods_spread_percent_of_r²SCAN's": 4, "methods_agree_on_the_cells'_order": false, "rates": {"about": "log₁₀ of the rate a second of such a move, from each method's mean barrier, with an assumed prefactor of 10¹³ a second, no field, and the film and the charge unchanged. An error of 0.2 eV is 1.5 powers of ten at 400 °C.", "100 °C": {"r²SCAN": -17.4, "r²SCAN+rVV10": -17.4, "PBEsol": -16.3, "HSE06": -16.8, "DD-PBE0": -16.0, "r²SCAN's_slowest_and_fastest_cells": [-17.6, -17.1]}, "400 °C": {"r²SCAN": -3.8, "r²SCAN+rVV10": -3.8, "PBEsol": -3.2, "HSE06": -3.5, "DD-PBE0": -3.1, "r²SCAN's_slowest_and_fastest_cells": [-4.0, -3.7]}}, "by_cell": {"cell 1": {"search": "202 pulls and 12 bands met 52 sites and 24 converged saddles, in 7,254 force calls, of which the last 3,924 gained little or nothing.", "barrier_eV": {"r²SCAN": 2.23, "r²SCAN+rVV10": 2.23, "PBEsol": 2.23, "HSE06": 2.17, "DD-PBE0": 2.07, "RPA on r²SCAN's orbitals, at Γ only, with a screening cutoff of 400 eV": 2.19}, "r²SCAN": {"lowest_site": {"film's_bonds_changed": {"broken": {"Mg–O": 1}, "made": {"Mg–O": 1}}, "neighbours_Å": "O 2.32, O 2.33, O 2.48, O 2.67, O 2.69", "guest's_Bader_charge_e": 0.9, "cell's_moment_μB": 0, "highest_filled_level": {"over_the_film's_valence_edge_eV": -0.56, "share_on_the_guest": 0.0}, "film's_strain_energy_eV": 0.78, "atoms_within_3.6_Å_of_the_guest_xyz": "O 2.12 0.94 -0.12; O 1.03 -2.08 0.23; O -1.17 -0.10 -2.19; O -1.12 0.72 2.32; O 1.29 -0.20 2.36; Mg 0.50 -2.00 2.02; O 0.43 2.91 0.55; O -1.55 -2.02 1.65; Si 1.98 2.41 0.55; Si 0.19 0.50 3.28; Mg -2.72 -0.54 2.06; Mg 0.47 -0.17 -3.48"}, "highest_top": {"distance_from_the_lowest_site_Å": 12.4, "film's_bonds_changed_since_then": {"broken": {"Mg–O": 3}, "made": {"Mg–O": 3}}, "neighbours_Å": "O 2.17, O 2.20, O 2.32, O 2.40, O 2.63, O 2.69, Mg 3.03", "guest's_Bader_charge_e": 0.87, "cell's_moment_μB": 0, "film's_strain_energy_eV": 2.02, "atoms_within_3.6_Å_of_the_guest_xyz": "O 1.08 0.40 -1.84; O -0.89 -0.20 2.00; O -0.48 -2.23 -0.46; O -0.74 2.11 0.87; O 1.47 -1.65 1.42; O 2.02 1.77 0.15; Si -1.74 1.13 1.77; Si 1.53 1.95 -1.40; Si 0.51 -2.75 0.70; Mg -2.36 -1.59 -0.71; Mg 2.78 0.24 1.18; O -2.66 0.31 -1.46; Mg 0.50 -0.71 3.18; Mg 1.06 2.54 1.91; Si 1.67 -0.67 -2.91; O 0.30 2.97 -1.70; O -3.18 0.67 1.25; O 1.89 0.70 2.87"}, "hops": [{"top_eV": 1.37, "top_is": "the highest point of a pull or a band, as no saddle converged", "neighbours_at_the_top_Å": "O 2.11, O 2.21, O 2.49, O 2.81", "next_site_eV": 0.27, "neighbours_there_Å": "O 2.34, O 2.46, O 2.49, O 2.67, O 2.67", "guest_moves_Å": 0.4, "film's_largest_move_Å": 1.5, "lesser_sites_passed": 1}, {"top_eV": 1.56, "neighbours_at_the_top_Å": "O 2.31, O 2.32, O 2.36, O 2.46, Mg 2.54, O 2.76", "next_site_eV": 0.54, "neighbours_there_Å": "O 2.20, O 2.38, O 2.40, O 2.46, O 2.48", "guest_moves_Å": 5.0, "film's_largest_move_Å": 0.7}, {"top_eV": 0.72, "neighbours_at_the_top_Å": "O 2.20, O 2.26, O 2.56, O 2.66, O 2.89", "next_site_eV": 0.53, "neighbours_there_Å": "O 2.19, O 2.40, O 2.42, O 2.47, O 2.48", "guest_moves_Å": 0.0, "film's_largest_move_Å": 0.4, "lesser_sites_passed": 2}, {"top_eV": 0.73, "neighbours_at_the_top_Å": "O 2.14, O 2.24, O 2.33, O 2.54, O 2.75, O 2.81", "next_site_eV": 0.19, "neighbours_there_Å": "O 2.22, O 2.24, O 2.30, O 2.50, O 2.63, O 2.87", "guest_moves_Å": 2.2, "film's_largest_move_Å": 0.6}, {"top_eV": 2.06, "neighbours_at_the_top_Å": "O 2.21, O 2.25, O 2.28, O 2.41, O 2.71, O 2.78", "next_site_eV": 1.88, "neighbours_there_Å": "O 2.21, O 2.23, O 2.27, O 2.30, O 2.51, Mg 2.77", "guest_moves_Å": 5.6, "film's_largest_move_Å": 2.5, "lesser_sites_passed": 1}, {"top_eV": 2.23, "neighbours_at_the_top_Å": "O 2.17, O 2.20, O 2.32, O 2.40, O 2.63, O 2.69, Mg 3.03", "next_site_eV": 1.62, "neighbours_there_Å": "O 2.26, O 2.29, O 2.31, O 2.39, O 2.39, O 2.54, O 2.76", "guest_moves_Å": 3.0, "film's_largest_move_Å": 2.2, "lesser_sites_passed": 3}], "film's_bonds_changed_at_the_end": {"broken": {"Mg–O": 4}, "made": {"Mg–O": 5}}, "lasting_change_in_the_film_eV": -0.15}}, "cell 2": {"search": "136 pulls and 6 bands met 46 sites and 10 converged saddles, in 3,948 force calls, of which the last 3,616 gained little or nothing.", "barrier_eV": {"r²SCAN": 2.26, "r²SCAN+rVV10": 2.26, "PBEsol": 2.12, "HSE06": 2.24, "DD-PBE0": 2.22}, "r²SCAN": {"lowest_site": {"film's_bonds_changed": {"broken": {"Mg–O": 9}, "made": {"Mg–O": 9}}, "neighbours_Å": "O 2.18, O 2.35, O 2.35, O 2.42, O 2.52, O 2.90", "guest's_Bader_charge_e": 0.89, "cell's_moment_μB": 0, "highest_filled_level": {"over_the_film's_valence_edge_eV": -0.38, "share_on_the_guest": 0.01}, "film's_strain_energy_eV": 0.02, "atoms_within_3.6_Å_of_the_guest_xyz": "O -2.09 -0.01 0.65; O 0.76 -0.17 2.22; O 0.83 -1.63 -1.48; O -0.28 2.33 0.61; O 0.67 1.62 -1.80; O 2.17 -1.79 0.69; Si -0.02 2.80 -0.90; Si 1.29 -2.71 -0.34; O 2.86 1.17 -0.57; Mg -2.20 1.79 1.46; O -0.01 -3.15 0.57; Si 2.00 -1.26 2.23; Si 2.28 1.38 -2.11; Si -3.06 -1.22 0.99; Si 1.30 -1.33 -3.03; Si -0.02 0.44 3.54"}, "highest_top": {"distance_from_the_lowest_site_Å": 2.4, "film's_bonds_changed_since_then": {"made": {"Mg–O": 1}}, "neighbours_Å": "O 2.02, O 2.08, O 2.21, O 2.56, Mg 3.60", "guest's_Bader_charge_e": 0.89, "cell's_moment_μB": 0, "film's_strain_energy_eV": 0.65, "atoms_within_3.6_Å_of_the_guest_xyz": "O 0.49 1.90 -0.45; O -0.19 -1.71 1.16; O -1.40 -1.33 -1.08; O -0.05 0.35 -2.54; Si -1.15 -2.49 0.05; Si -0.11 1.92 -2.00; Si -0.33 -1.05 2.67; O -1.53 0.06 2.56; Si -1.00 -0.99 -2.64; O -1.72 2.05 -1.71; Si 1.36 2.85 0.53; O 1.01 -0.17 3.07; O 2.47 1.89 1.27"}, "hops": [{"top_eV": 2.26, "neighbours_at_the_top_Å": "O 2.02, O 2.08, O 2.21, O 2.56, Mg 3.60", "next_site_eV": 0.75, "neighbours_there_Å": "O 2.40, O 2.41, O 2.46, O 2.58, O 2.62, O 2.88", "guest_moves_Å": 4.4, "film's_largest_move_Å": 0.4}, {"top_eV": 1.04, "neighbours_at_the_top_Å": "O 2.29, O 2.61, O 2.86", "next_site_eV": 0.47, "neighbours_there_Å": "O 2.32, O 2.44, O 2.47, O 2.58, O 2.79, O 2.85", "guest_moves_Å": 3.5, "film's_largest_move_Å": 0.7}, {"top_eV": 0.7, "neighbours_at_the_top_Å": "O 2.22, O 2.33, O 2.66, O 2.69, O 2.92, Mg 3.01", "next_site_eV": 0.27, "neighbours_there_Å": "O 2.18, O 2.33, O 2.47, O 2.83", "guest_moves_Å": 3.3, "film's_largest_move_Å": 0.3}], "film's_bonds_changed_at_the_end": "none", "lasting_change_in_the_film_eV": 0.0}}}, "run_times": ["further relaxations at one charge, in r²SCAN at the searches' cutoff, in our DFT code, 2 runs (111 atoms): 624 to 698 s each on 8 vCPUs (AMD EPYC).", "a stretch of the search for hops, in r²SCAN at the searches' cutoff, in our DFT code, 5 runs (111 atoms): 5 to 7,266 s each on 8 vCPUs (AMD EPYC, Intel Xeon).", "bands that could complete a lower chain, in r²SCAN at the searches' cutoff, in our DFT code (111 atoms): 37 s on one H100.", "single points in r²SCAN, with the search for lower states, in our DFT code, 7 runs (110 to 111 atoms): 96 to 348 s each on 8 vCPUs (AMD EPYC).", "single points in r²SCAN, then r²SCAN+rVV10, then PBEsol, with the search for lower states, in our DFT code, 5 runs (111 atoms): 72 to 108 s each on 8 vCPUs (AMD EPYC).", "single points in HSE06, then DD-PBE0, with the search for lower states, in our DFT code, 5 runs (111 atoms): 13 to 22 s each on one H200.", "relaxations of the film with the guest taken out, in r²SCAN at the searches' cutoff, in our DFT code, 2 runs (110 atoms): 181 to 446 s each on 4 vCPUs (AMD EPYC).", "single point with r²SCAN, then the RPA, in our DFT code, 3 runs (111 atoms): 34 to 37 s each on one H200."]}